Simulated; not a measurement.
{"material": "amorphous SiO₂/largely crystalline HfO₂ with an oxide layer of 50% Gd and 50% Zr", "family": "dipole layers between amorphous silica and largely crystalline hafnia", "design": {"dopant": "Gd", "codopant": "Zr", "share": 50}, "added_cations_1e14_per_cm2": {"Gd": 3.63, "Zr": 3.63}, "method": "Learned potentials made this structure. NEP89 quenched the two films, and PET-MAD relaxed them, and then, with every mass set to 25 u, melted the middle of the stack at 5000 K, held it at 3200 K for 4.5 ps, cooled it to 1400 K in 9 ps and then to 100 K, and relaxed it. r²SCAN in VASP at 420 eV (PAW, Γ point, dipole correction) then relaxed it for up to 12 steps, towards 0.12 eV/Å. Atoms tagged 0 stayed where the potentials put them, and those tagged 2 moved as one body. A threshold shift is the vacuum step of a blank, which is the same stack with a layer of HfO₂, less this stack's. The learned potential is poor for open 4f shells, so it melted Y in place of Gd, and only the DFT relaxation tells the two apart. There Gd is trivalent, with its 4f electrons held in the core, so their levels are left out of the gap. Our DFT code has no PAW file of Eu, Gd or Yb with 4f in the core, so VASP calculated these cells. The undoped ones are our DFT code's.", "check_against_measurements": "This method missed its check: for six elements, differences between mean shifts were 0.32 V off, where 0.25 was allowed and predicting no change gives 0.44. That supports a large change's direction, and not its size. The other quantities are unchecked. Measured with Gd alone, in other stacks: about −0.35 V from a cap of unknown dose, though +0.11 V without the gate's silicon overlayer (Caraveo-Frescas et al., Applied Physics Letters, 2012). No measured shift was compared for Zr.", "limits": "There is no silicon channel, gate metal or fixed charge, and the layer was put at the interface by hand. The potentials have no explicit long-range electrostatics. PET-MAD's energies favour large dipoles more than r²SCAN's do, so it probably exaggerates differences between layers. The slab's free faces can set its gap. The melt's height is fixed by an assumed volume for each oxide, which the added thickness mostly repeats.", "note": "This is one small glass. Its step scatters from glass to glass by 0.6 to 1.2 V, depending on the layer, so only the mean of many is a prediction. A state's shares are of its weight inside VASP's PAW spheres, and another division would give other shares.", "zero_of_the_shifts": "The blank only adds HfO₂ to HfO₂, which should shift nothing, yet its vacuum step lies 0.26 ± 0.05 V from that of the stack with no layer, for an unknown cause. So the zero of these shifts is unsure by about that much, and those from the blank were mostly more negative than the measured ones. This layer's mean shift is negative from the blank and positive from the stack with no layer, so the calculation doesn't show which way it moves a threshold.", "threshold_shift_of_all_cells_V": {"mean": -0.202, "standard_error": 0.063, "cells": 128, "mean_from_the_stack_with_no_layer": 0.063}, "r2SCAN": {"vacuum_step_hafnia_less_silica_eV": -0.992, "slab_gap_eV": 3.909, "highest_filled_state_shares": {"Si": 0.0, "O": 0.94, "Hf": 0.02, "Zr": 0.01, "Gd": 0.03}, "lowest_empty_state_shares": {"Si": 0.0, "O": 0.11, "Hf": 0.12, "Zr": 0.77, "Gd": 0.0}, "threshold_shift_V": -0.274, "largest_force_left_eV_per_angstrom": 0.193, "dopants": {"Gd": {"effective_coordination_number": 5.11, "oxygen_bond_angstrom": 2.281, "share_of_its_oxygens_on_Si": 0.38, "share_of_its_oxygens_on_Hf": 0.67}, "Zr": {"effective_coordination_number": 4.92, "oxygen_bond_angstrom": 2.087, "share_of_its_oxygens_on_Si": 0.05, "share_of_its_oxygens_on_Hf": 0.9}}, "Si_O_Si_bridges": 43, "oxygens_on_one_Si": 10, "O_O_bonds": 0}, "structure_from_the_learned_potentials": {"cell_angstrom": [10.5, 10.5, 29.0], "elements": "Si O Si O O O O O O Si O O Si O O O Si O O O Si O O O Si O O O O O Si O Si Si Si Si Si Si O O O O O Si Si O O O Si O O Si O Si Si O O Si O Si O O O O Si O O O O O Si O O O O Hf O O O O Hf O O Hf O Hf Hf O O O O O Hf O Hf O Hf O Hf Hf Hf O Hf O Hf O Hf O Hf O O Hf O O Hf O Hf O O O O O O Hf Hf Hf Hf O O O O Hf O O O O O O O O O Hf O O Zr Zr O O Gd O O O Zr Zr Gd Gd O O Gd O O O O O O O", "tags": "1101011001111011100000001111101011110001110010010010100110011011100100011222211212221212111121121112121222112221121122111211122112222222111122121111111111111111111111", "positions_angstrom": [[9.894, 2.96, 13.511], [1.159, 8.064, 16.443], [9.562, 9.841, 6.539], [1.92, 7.254, 11.354], [8.583, 8.67, 5.931], [9.04, 1.612, 13.857], [2.833, 2.426, 12.291], [3.155, 3.699, 8.094], [9.185, 4.072, 5.834], [5.542, 8.806, 10.763], [3.895, 0.557, 9.344], [1.838, 9.655, 10.34], [7.822, 7.305, 9.59], [2.905, 9.26, 7.827], [6.25, 10.087, 10.122], [5.452, 2.096, 10.621], [3.124, 9.639, 9.358], [1.441, 1.63, 7.53], [7.373, 2.01, 6.014], [2.531, 6.176, 7.544], [7.741, 3.559, 6.465], [5.068, 5.57, 7.824], [2.299, 7.861, 5.603], [6.284, 1.317, 8.285], [1.61, 3.09, 11.477], [1.463, 2.824, 9.86], [0.233, 8.88, 12.379], [6.081, 4.698, 10.173], [8.741, 7.392, 13.194], [8.574, 0.166, 7.556], [9.175, 8.466, 12.081], [7.752, 3.458, 8.121], [4.223, 9.327, 13.508], [5.452, 0.905, 9.574], [6.598, 2.665, 11.613], [7.927, 0.538, 13.414], [7.122, 0.737, 7.029], [2.515, 6.272, 5.926], [0.587, 4.054, 7.549], [2.756, 9.369, 12.828], [6.815, 1.347, 12.576], [3.414, 5.626, 9.919], [2.121, 0.061, 5.626], [1.067, 1.28, 5.961], [7.479, 4.267, 9.546], [4.037, 5.784, 5.449], [10.129, 0.573, 5.626], [4.153, 8.532, 9.994], [3.575, 5.255, 8.378], [0.416, 9.106, 7.051], [7.916, 3.173, 10.758], [7.108, 8.424, 6.63], [8.956, 4.265, 13.417], [5.492, 5.781, 6.263], [1.964, 9.177, 6.5], [6.484, 7.47, 10.597], [3.674, 5.921, 15.895], [1.657, 3.068, 8.266], [7.347, 8.009, 8.189], [2.736, 5.87, 11.377], [8.262, 5.75, 9.421], [6.373, 9.893, 6.47], [5.322, 9.039, 12.331], [5.87, 3.612, 12.712], [1.709, 8.792, 11.726], [0.985, 2.749, 5.252], [1.237, 5.369, 5.378], [8.432, 9.864, 12.437], [6.233, 7.219, 5.997], [6.572, 4.59, 5.937], [0.334, 4.105, 5.949], [8.946, 8.07, 10.499], [0.206, 2.641, 12.159], [2.395, 8.151, 21.928], [0.632, 3.218, 23.743], [4.144, 7.038, 22.215], [5.89, 5.631, 21.729], [0.697, 1.72, 20.118], [4.871, 9.278, 19.77], [7.648, 0.411, 23.68], [5.92, 0.433, 19.517], [4.14, 3.222, 23.741], [0.638, 0.409, 23.686], [4.138, 1.787, 22.216], [6.022, 3.58, 18.374], [0.644, 7.035, 22.221], [9.049, 0.197, 19.104], [7.636, 3.221, 23.739], [0.699, 4.395, 20.159], [8.134, 4.643, 16.194], [10.478, 6.326, 15.11], [0.378, 3.071, 14.823], [9.386, 4.37, 23.316], [9.045, 3.878, 18.798], [4.151, 8.129, 18.446], [2.382, 0.374, 21.731], [5.894, 0.213, 16.132], [3.067, 2.524, 15.711], [4.172, 2.69, 17.451], [2.386, 4.37, 23.316], [0.424, 3.067, 18.669], [5.888, 2.902, 21.921], [8.536, 5.747, 14.675], [4.136, 5.662, 23.682], [0.634, 1.784, 22.214], [4.15, 8.47, 23.743], [5.429, 6.914, 15.665], [2.136, 1.9, 18.002], [5.889, 4.372, 23.31], [7.644, 8.47, 23.741], [5.894, 8.154, 21.92], [2.334, 0.539, 19.605], [0.675, 6.947, 20.08], [9.387, 5.63, 21.735], [0.696, 8.292, 18.42], [7.407, 10.394, 14.815], [9.397, 9.623, 23.312], [9.398, 8.152, 21.928], [4.124, 1.489, 20.114], [0.36, 9.866, 19.588], [7.663, 1.466, 20.051], [0.649, 8.467, 23.748], [2.412, 6.89, 18.162], [2.328, 5.478, 19.605], [9.51, 5.567, 19.698], [7.639, 1.786, 22.21], [5.897, 9.62, 23.311], [7.57, 6.332, 19.822], [0.683, 10.496, 15.252], [5.891, 0.378, 21.729], [7.635, 5.663, 23.688], [7.644, 7.038, 22.215], [4.141, 0.411, 23.684], [2.385, 2.898, 21.931], [9.392, 0.377, 21.725], [2.38, 5.626, 21.733], [1.666, 4.709, 11.662], [2.539, 9.402, 18.459], [4.136, 6.638, 20.044], [7.211, 0.614, 17.658], [0.638, 5.659, 23.693], [2.395, 9.62, 23.316], [9.906, 1.677, 17.526], [9.386, 2.905, 21.923], [1.687, 6.106, 16.236], [7.794, 7.776, 18.016], [5.756, 6.597, 17.919], [5.345, 8.821, 16.892], [4.305, 2.4, 13.822], [3.756, 4.238, 18.967], [3.886, 5.934, 12.482], [1.295, 4.63, 17.624], [1.126, 1.656, 15.97], [5.676, 5.24, 19.461], [5.901, 5.71, 12.116], [7.759, 2.884, 17.2], [4.436, 8.115, 14.513], [6.454, 5.97, 14.276], [9.908, 8.686, 15.312], [9.415, 9.237, 17.532], [4.552, 0.205, 14.336], [4.652, 0.804, 17.802], [7.598, 9.307, 19.42], [7.738, 7.537, 16.026], [5.686, 2.281, 15.947], [9.58, 6.832, 18.145]]}, "structure_after_r2SCAN": {"cell_angstrom": [10.5, 10.5, 29.0], "elements": "Si O Si O O O O O O Si O O Si O O O Si O O O Si O O O Si O O O O O Si O Si Si Si Si Si Si O O O O O Si Si O O O Si O O Si O Si Si O O Si O Si O O O O Si O O O O O Si O O O O Hf O O O O Hf O O Hf O Hf Hf O O O O O Hf O Hf O Hf O Hf Hf Hf O Hf O Hf O Hf O Hf O O Hf O O Hf O Hf O O O O O O Hf Hf Hf Hf O O O O Hf O O O O O O O O O Hf O O Zr Zr O O Gd O O O Zr Zr Gd Gd O O Gd O O O O O O O", "tags": "1101011001111011100000001111101011110001110010010010100110011011100100011222211212221212111121121112121222112221121122111211122112222222111122121111111111111111111111", "positions_angstrom": [[9.864, 2.892, 13.418], [1.214, 7.89, 16.129], [9.562, 9.841, 6.539], [1.643, 7.283, 11.092], [8.583, 8.67, 5.931], [8.96, 1.587, 13.83], [2.801, 2.555, 12.205], [3.155, 3.699, 8.094], [9.185, 4.072, 5.834], [5.535, 8.798, 10.747], [3.895, 0.594, 9.308], [1.816, 9.744, 10.274], [7.824, 7.292, 9.566], [2.905, 9.26, 7.827], [6.204, 10.129, 10.183], [5.419, 2.131, 10.62], [3.125, 9.683, 9.334], [1.441, 1.63, 7.53], [7.373, 2.01, 6.014], [2.531, 6.176, 7.544], [7.741, 3.559, 6.465], [5.068, 5.57, 7.824], [2.299, 7.861, 5.603], [6.284, 1.317, 8.285], [1.514, 3.074, 11.404], [1.428, 2.741, 9.815], [0.195, 9.05, 12.283], [6.049, 4.658, 10.097], [8.834, 7.541, 13.154], [8.574, 0.166, 7.556], [9.156, 8.577, 11.972], [7.752, 3.458, 8.121], [4.166, 9.152, 13.47], [5.44, 0.94, 9.574], [6.564, 2.768, 11.58], [7.862, 0.536, 13.285], [7.122, 0.737, 7.029], [2.515, 6.272, 5.926], [0.587, 4.054, 7.549], [2.744, 9.215, 12.704], [6.72, 1.455, 12.598], [3.398, 5.621, 9.949], [2.121, 0.061, 5.626], [1.067, 1.28, 5.961], [7.483, 4.27, 9.525], [4.037, 5.784, 5.449], [10.129, 0.573, 5.626], [4.13, 8.56, 9.989], [3.575, 5.255, 8.378], [0.416, 9.106, 7.051], [7.908, 3.182, 10.734], [7.108, 8.424, 6.63], [8.958, 4.2, 13.248], [5.492, 5.781, 6.263], [1.964, 9.177, 6.5], [6.473, 7.47, 10.528], [3.829, 5.658, 15.689], [1.657, 3.068, 8.266], [7.347, 8.009, 8.189], [2.429, 5.884, 11.275], [8.26, 5.742, 9.402], [6.373, 9.893, 6.47], [5.306, 8.816, 12.332], [5.808, 3.73, 12.637], [1.636, 8.813, 11.597], [0.985, 2.749, 5.252], [1.237, 5.369, 5.378], [8.353, 9.971, 12.181], [6.233, 7.219, 5.997], [6.572, 4.59, 5.937], [0.334, 4.105, 5.949], [8.955, 8.073, 10.431], [0.167, 2.482, 12.084], [2.489, 8.015, 21.594], [0.726, 3.082, 23.409], [4.238, 6.901, 21.881], [5.984, 5.495, 21.395], [0.818, 1.572, 19.817], [4.776, 9.235, 19.523], [7.742, 0.275, 23.346], [6.005, 0.289, 19.233], [4.234, 3.086, 23.408], [0.733, 0.273, 23.352], [4.232, 1.65, 21.883], [6.102, 3.402, 18.14], [0.738, 6.899, 21.888], [9.139, 0.072, 18.821], [7.73, 3.084, 23.405], [0.778, 4.269, 19.861], [7.799, 4.65, 15.872], [10.46, 6.107, 14.926], [0.361, 3.006, 14.714], [9.48, 4.234, 22.982], [9.163, 3.792, 18.416], [4.206, 8.009, 18.192], [2.476, 0.238, 21.397], [5.915, 0.077, 15.937], [3.111, 2.448, 15.511], [4.247, 2.576, 17.237], [2.48, 4.233, 22.982], [0.519, 2.933, 18.412], [5.982, 2.766, 21.587], [8.502, 5.724, 14.431], [4.231, 5.525, 23.349], [0.728, 1.648, 21.88], [4.244, 8.334, 23.409], [5.518, 6.76, 15.472], [2.227, 1.773, 17.751], [5.983, 4.235, 22.976], [7.738, 8.334, 23.407], [5.989, 8.018, 21.586], [2.464, 0.37, 19.288], [0.774, 6.813, 19.75], [9.481, 5.494, 21.402], [0.767, 8.162, 18.098], [7.39, 10.239, 14.607], [9.491, 9.486, 22.978], [9.492, 8.016, 21.594], [4.209, 1.417, 19.802], [0.46, 9.739, 19.262], [7.755, 1.345, 19.749], [0.743, 8.331, 23.415], [2.503, 6.764, 17.835], [2.402, 5.364, 19.286], [9.596, 5.449, 19.368], [7.733, 1.65, 21.876], [5.991, 9.483, 22.978], [7.671, 6.232, 19.546], [0.798, 10.401, 14.985], [5.986, 0.242, 21.395], [7.729, 5.527, 23.354], [7.738, 6.901, 21.882], [4.235, 0.275, 23.351], [2.479, 2.762, 21.597], [9.487, 0.241, 21.391], [2.474, 5.49, 21.399], [1.356, 4.707, 11.436], [2.591, 9.261, 18.093], [4.201, 6.522, 19.742], [7.266, 0.488, 17.394], [0.732, 5.523, 23.359], [2.49, 9.484, 22.983], [9.995, 1.515, 17.297], [9.48, 2.768, 21.589], [1.788, 5.938, 15.929], [7.828, 7.668, 17.779], [5.825, 6.457, 17.671], [5.484, 8.687, 16.73], [4.36, 2.3, 13.669], [3.845, 4.134, 18.691], [3.435, 5.952, 12.509], [1.4, 4.496, 17.362], [1.206, 1.542, 15.756], [5.75, 5.092, 19.18], [5.468, 5.784, 11.923], [7.827, 2.778, 16.857], [4.306, 7.974, 14.52], [6.465, 6.125, 13.873], [9.943, 8.604, 15.052], [9.462, 9.115, 17.287], [4.523, 0.058, 14.218], [4.692, 0.666, 17.549], [7.616, 9.214, 19.158], [7.756, 7.412, 15.796], [5.722, 2.14, 15.722], [9.643, 6.721, 17.85]]}, "run_times": ["melt and quench of 2 cells with the learned potential PET-MAD, 64 runs (166 atoms): 2,068 to 4,930 s each on 4 vCPUs (AMD EPYC, Intel Xeon).", "r²SCAN relaxation in VASP, 128 runs (166 atoms): 1,004 to 11,550 s each on 16 vCPUs (AMD EPYC, Intel Xeon).", "HSE06 single point in VASP, 4 runs (166 atoms): 1,607 to 2,056 s each on 16 vCPUs (AMD EPYC, Intel Xeon)."]}